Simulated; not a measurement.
{"formula": "Sb2S3", "space_group": "P-1", "property": "point defect", "of": {"defect": "S on Sb's site", "site": ["Sb", "2i", 0.0624, 0.1378, 0.1507]}, "method": {"name": "HSE06 supercell at one k-point, with the atoms held where r²SCAN+rVV10 left them after a search in PBEsol, and corrected for its size", "program": "VASP 6.6.1, with our DFT code for the band gap and the permittivities, and pydefect 0.10.1 for the correction"}, "notes": ["Charges from +1 to −1 were calculated, in a supercell of 60 atoms whose images lie 10.9 Å apart. There, at one mean-value k-point, away from Γ, VASP relaxed 13 defect structures with PBEsol, and then, with r²SCAN+rVV10, the best at each charge that the defect held. A relaxation stops, often at its first step in the second functional, once it is predicted to gain under 4 meV more in the first or 8 meV in the second, and that gain is counted. One that runs out of steps may have up to 50 meV left. The size correction (after Kumagai and Oba) uses a static permittivity of 8.0 to 12.2 by axis. Of three sites it is on the one that is lowest at a charge of +1, by 0.06 and 0.10 eV in PBEsol. Its other charges were started only there, and on another site its levels may differ. Of the four sites that Sb has, only three were calculated.", "Only the nearest neighbours are listed, so longer bonds may be left out.", "The remaining notes are on the crystal's structure and ground state.", "The gap in r²SCAN+rVV10 is typically 20 to 30% too narrow, by our tests."], "caution": "Some of these results are doubtful; see the notes after them.", "values": {"host_band_gap_eV": 2.44, "stable_charges": [1, -1], "transition_levels": [{"charges": "+1/-1", "above_valence_band_eV": 1.17, "below_conduction_band_eV": 1.27}]}, "structure": {"cell": {"a": 6.211, "b": 8.804, "c": 10.501, "alpha": 100.19, "beta": 97.85, "gamma": 89.09}, "sites": [["Sb", "2i", 0.0624, 0.1378, 0.1507], ["Sb", "2i", 0.1632, 0.8184, 0.3454], ["Sb", "2i", 0.42, 0.6965, 0.6632], ["Sb", "2i", 0.3882, 0.3664, 0.8343], ["S", "2i", 0.0593, 0.0904, 0.3766], ["S", "2i", 0.0383, 0.27, 0.8752], ["S", "2i", 0.2321, 0.394, 0.2366], ["S", "2i", 0.2777, 0.4308, 0.6141], ["S", "2i", 0.3106, 0.7678, 0.8841], ["S", "2i", 0.4879, 0.892, 0.2608]], "relaxed_in": "r²SCAN+rVV10", "starting_structure": "a guess, made by putting other elements into another crystal's structure, and relaxing or resizing it with learned potentials"}, "ground_state": {"method": "r²SCAN+rVV10", "program": "our DFT code", "energy_above_hull_meV_per_atom": 39, "magnetic_order": "none"}, "notes_on_the_results": {"notes": ["VASP then ran HSE06 on four of the defect's structures and on the perfect cell, with the atoms held. Those are the states that were stable in r²SCAN or might become so, and the hybrid hasn't tested any other charge. The valence-band top is the perfect cell's highest level, moved by r²SCAN's step from its k-point to the true top, and the gap of 2.4 eV is HSE06's by our DFT code. These values leave out spin–orbit coupling, which narrows the ground state's gap by 0.03 eV.", "As the Fermi level rises through the gap, the defect's charge goes from +1 to −1. (+1/−1) lies 1.17 eV above the valence-band top and 1.27 eV below the conduction-band bottom. It takes more than one electron at once (negative U), and there the charge 0 lies 0.19 eV higher.", "Counting from the valence-band top, the study from r²SCAN+rVV10's energies, in the same gap, has (+1/−1) at 1.14 eV.", "At a charge of +1, it has 3 S at 2.04 to 2.10 Å, where Sb had 3 S at 2.45 to 2.48 Å, and lies 0.5 Å off the site. At a charge of −1, it has 2 S at 2.04 to 2.09 Å, where Sb had 3 S at 2.45 to 2.48 Å (of which 1 S is now 3.30 Å away), and lies 0.4 Å off the site, and one S atom has moved 0.9 Å away from the defect's site.", "HSE06 often makes so wide a gap too narrow, by a few tenths of an eV or, in the widest, by over 2 eV, so levels may lie further from one edge or both than is given, and one just inside the true gap may be missed.", "The remaining notes are on the crystal's structure and ground state.", "The crystal lies 39 meV per atom above another structure of this formula, one from the Materials Project in space group Pnma, whose strongest bonds, judged by their lengths, form chains."], "on_the_method": {"known_error": "This sort of defect wasn't checked systematically, but donors' levels deeper than 0.1 eV were 0.3 eV from measured ones on average, and anion vacancies' 0.5 eV."}}, "run_times": {"this_property": ["Our DFT code, r²SCAN single point (20 atoms, 24 k-points): 18 s on 4 vCPUs (AMD EPYC).", "Our DFT code, r²SCAN single point (20 atoms, 72 k-points): 14 s on 16 vCPUs (AMD EPYC).", "Our DFT code, r²SCAN single point with band energies, 3 runs (20 atoms, 24 k-points): from 9 s (bands at 15 k-points) to 14 s (bands at 45 k-points) on 16 vCPUs (AMD EPYC), summing to 36 s.", "Our DFT code, HSE06 single point with band energies (20 atoms, 24 k-points, bands at 4 k-points): 4.2 min on 32 vCPUs (AMD EPYC).", "Our DFT code, r²SCAN single point with band energies (20 atoms, 40 k-points, bands at 4 k-points): 11 s on 16 vCPUs (AMD EPYC).", "Our DFT code, r²SCAN DFPT Γ-point phonons, permittivity and Born charges with their ground state (20 atoms, 36 k-points, further k-points of its own for the field's response): 2.2 min on 16 vCPUs (AMD EPYC).", "pydefect, finite-size charge corrections, 21 runs: 2 to 4 s each on 4 vCPUs, summing to 59 s.", "Its runs, timed or not, include those on the perfect crystal, and the semilocal search for the defect's structures."]}}